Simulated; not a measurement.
{"formula": "WSi2O6", "space_group": "C2/c", "property": "Bader charges", "method": {"name": "r²SCAN+U (U = 3 eV on W), with Bader's analysis of the density", "program": "our DFT code", "known_error": "In our tests on over 100 crystals, our DFT code's and VASP's mean charges of an element differed by 0.01 e in the median, and by about 0.3 e at most, in perchlorates, where our DFT code's match a calculation with all the electrons."}, "notes": ["Sites are numbered by element in the order of the structure's list, and are given only where an element's atoms differ by 0.05 e or more.", "A Bader charge is not an oxidation state: in a salt it's usually smaller, and in an alloy it also counts how the atoms share the space.", "Our own script averages the atoms' charges, and gives any maximum of the density on a bond between two like atoms of a non-metal or metalloid to those atoms.", "The values leave out spin–orbit coupling.", "The remaining notes are on the crystal's structure and ground state.", "The gap in r²SCAN+U may be too narrow, but a U on Mo or W can also open a gap in a crystal that is really a metal.", "The magnetic orders were compared without spin–orbit coupling, which is strong on W, and can change which is lowest.", "r²SCAN+U can choose the wrong magnetic order, or give one to a crystal that really has none."], "caution": "The crystal's structure or ground state is in some doubt; see the notes after the results.", "values": {"mean_charges_e": {"W": 2.58, "Si": 3.35, "O": -1.55}, "charges_of_unlike_sites_e": {"O1": -1.47, "O2": -1.49, "O3": -1.68}, "mean_basin_volumes_Å3": {"W": 11.5, "Si": 2.7, "O": 15.5}}, "structure": {"cell": {"a": 9.724, "b": 9.093, "c": 5.373, "beta": 110.65}, "sites": [["W", "4e", 0, 0.1061, 0.25], ["Si", "8f", 0.1933, 0.4187, 0.2457], ["O", "8f", 0.1237, 0.0641, 0.6352], ["O", "8f", 0.1397, 0.2516, 0.2082], ["O", "8f", 0.1387, 0.4977, 0.4636]], "relaxed_in": "r²SCAN+U (U = 3 eV on W)", "starting_structure": "a calculated one from the Alexandria database"}, "ground_state": {"method": "r²SCAN+U", "program": "our DFT code", "energy_above_hull_meV_per_atom": 84, "magnetic_order": "ferromagnetic", "kind_of_order_is_decided_in_this_method": false}, "notes_on_the_results": {"notes": ["The remaining notes are on the crystal's structure and ground state.", "Started from a learned potential's guess instead, DFT relaxes the crystal into another form, with space group C2/c and 11.99 Å³ per atom, which is 10 meV per atom lower.", "One compound that might be among its lowest competing phases, W₈O₂₁ (from the Materials Project, space group Pbam, with 116 atoms in its primitive cell), went uncalculated, so the energy above the hull may be too low.", "Another structure of this formula, one from the Materials Project in space group C2/c too, with much the same sites but 3% smaller in volume, lies 10 meV per atom below the crystal.", "The magnetic order is undecided, since the lowest states are too close to rank with confidence.", "The gap depends on the order: in r²SCAN+U and on the same k-points, another state, with opposed spins and no net moment, has a gap that is 0.06 eV wider.", "A U works against bonds between atoms of Mo or W, and favours moments in their place: in our tests with r²SCAN, it removed the pairs of MoO₂'s measured structure, and took the real La₂Mo₂O₇ from 9 to 67 meV per atom above the hull. Here such atoms have moments and lie near enough to bond, so those moments, the structure and any gap may be false, and the crystal may seem more stable than it is."]}, "run_times": {"this_property": ["Our DFT code, r²SCAN+U single point with Bader charges (18 atoms, 192 k-points, spin-polarised): 41 s on 16 vCPUs (Intel Xeon)."]}}